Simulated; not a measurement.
{"formula": "CsGdZnTe3", "space_group": "Cmcm", "property": "relaxed structure and ground state", "method": {"name": "PBEsol", "program": "dft", "in_general": "The crystal is relaxed with density functional theory in a plane-wave PAW code, using PBEsol, a GGA functional, with spin. DFT starts from a learned potential's guess (PET-MAD or PET-OMat) where that lies near the starting structure, and from the starting structure too where the guess goes far. A few collinear magnetic orders are tried wherever a moment survives, and the relaxation keeps the starting symmetry unless such an order lowers it. All this is at 0 K, for perfectly ordered crystals, without zero-point energy, spin–orbit coupling, a Hubbard U or long-range dispersion forces.", "caveats": ["Spin–orbit coupling, which is left out, may narrow this gap. In our tests on 257 tellurides, pooled over methods from PBE and r²SCAN to hybrids and G₀W₀, it took 0.2 eV off the gap in the median, and up to 0.6."]}, "values": {"volume_Å3_per_atom": 35.35, "density_g_per_cm3": 5.78, "formation_energy_eV_per_atom": -1.091, "band_gap_eV": 0.97, "least_direct_gap_eV": 0.99, "magnetic_order": "antiferromagnetic", "net_spin_moment_μB_per_formula_unit": 0.0, "largest_atomic_spin_moment_μB": 6.9}, "structure": {"cell": {"a": 4.368, "b": 16.773, "c": 11.581}, "sites": [["Cs", "4c", 0, 0.2537, 0.25], ["Gd", "4a", 0, 0, 0], ["Zn", "4c", 0, 0.5366, 0.25], ["Te", "4c", 0, 0.939, 0.25], ["Te", "8f", 0, 0.3777, 0.56]], "relaxed_in": "PBEsol", "starting_structure": "a measured one from the Crystallography Open Database", "before_relaxation": {"space_group": "Cmcm", "cell": {"a": 4.416, "b": 16.715, "c": 11.699}, "sites": [["Cs", "4c", 0, 0.2562, 0.25], ["Gd", "4a", 0, 0, 0], ["Zn", "4c", 0, 0.54, 0.25], ["Te", "4c", 0, 0.9411, 0.25], ["Te", "8f", 0, 0.3762, 0.5584]]}}, "measured": ["Measured at 153 K: a = 4.416 Å, b = 16.715 Å and c = 11.699 Å (Yao et al., Inorganic Chemistry, 2004; COD 4312032). The relaxed volume is 1.7% smaller. In the measured cell, the relaxed fractional coordinates put every atom within 0.06 Å of its measured place."], "notes_on_the_results": {"notes": ["Relaxed CsGdZnTe₃: space group Cmcm, 12 atoms in the primitive cell, 35.35 Å³ per atom, 5.78 g/cm³", "Neighbours: Cs has 8 Te (6 at 3.80 and 2 at 4.15 Å). Gd has 6 Te (2 at 3.07 and 4 at 3.08 Å) [GdTe₆ octahedron]. Zn has 4 Te (2 at 2.63 and 2 at 2.73 Å) [ZnTe₄ tetrahedron, angles 106 to 114°]. Te1 has 2 Zn at 2.73 Å (106° apart), 2 Gd at 3.07 Å and 2 Cs at 3.80 Å. Te2 has 1 Zn at 2.63 Å, 2 Gd at 3.08 Å and 3 Cs (2 at 3.80 and 1 at 4.15 Å). The shortest Gd–Zn distance is 3.68 Å.", "Formation energy: −1.091 eV per atom, from bcc Cs (space group Im-3m), hcp Gd (space group P6_3/mmc, antiferromagnetic in PBEsol, unlike the real metal), hcp Zn (space group P6_3/mmc) and trigonal Te (space group P3_121).", "Magnetism: antiferromagnetic, with no net moment. Spins are opposed in all of the Gd–Gd pairs at 4.37 Å and in all at 5.79 Å. The spins form alternating (112) layers, 3.4 Å apart. The pairs that Te bridges at over 140° are Gd–Te–Gd at 5.79 Å (141°), all opposed. The moments within atomic spheres, whose radii are about 0.4 of each atom's shortest bond and so grow with it, are Gd ±6.90 μB.", "This is the lowest state found from nine collinear starts. On the structure relaxed from parallel spins, rougher runs with fewer k-points give the states these energies in meV per Gd, by the share of Gd–Gd pairs that are opposed: this order (all at 4.37 Å, all at 5.79 Å and half at 8.67 Å), −6.0; all at 4.37 Å, half at 5.79 Å and half at 8.67 Å, −5.2; all at 4.37 Å, none at 5.79 Å and half at 8.67 Å, −4.3; none at 4.37 Å, all at 5.79 Å and all at 8.67 Å, −1.9; parallel, 0. With the full k-points, and relaxed only where that promised a gain, this state lies 5.1 meV per Gd below parallel spins. This order promised next to none, so its structure is the one to which the parallel start relaxed. The list leaves out further states, from −1.9 up.", "Band gap (PBEsol): 0.97 eV, indirect. The least direct gap is 0.99 eV. That is in the zone of the magnetic cell, which is twice as large as the crystal's primitive cell and folds its bands. Spin–orbit coupling, which is left out, may narrow this gap. In our tests on 257 tellurides, pooled over methods from PBE and r²SCAN to hybrids and G₀W₀, it took 0.2 eV off the gap in the median, and up to 0.6."]}, "run_times": {"this_calculation": ["PBEsol single point, 9 runs (spin-polarised): from 17 s (12 atoms, 48 k-points, light settings) to 1.7 min (12 atoms, 160 k-points) on 4 vCPUs (Intel Xeon), summing to 6.5 min.", "PBEsol single point, 3 runs (24 atoms, 24 k-points, spin-polarised, light settings): 8 to 13 s each on 16 vCPUs, summing to 31 s.", "PBEsol relaxation, 4 runs (spin-polarised): from 9 s (12 atoms, 120 k-points, 2 steps) to 31 s (24 atoms, 72 k-points, 2 steps) on 16 vCPUs (AMD EPYC), summing to 63 s.", "PBEsol single point with band energies, 3 runs (24 atoms, 72 k-points, spin-polarised): from 33 s (bands at 10 k-points) to 1.9 min (bands at 86 k-points) on 16 vCPUs, summing to 3.1 min.", "Together these used 1.7 vCPU-hours."]}}